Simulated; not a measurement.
{"formula": "GaSe", "space_group": "P6_3/mmc", "property": "point defect", "of": {"defect": "Se vacancy"}, "method": {"name": "HSE06 supercell at one k-point, with the atoms held where r²SCAN+rVV10 left them after a search in PBEsol, and corrected for its size", "program": "VASP 6.6.1, with our DFT code for the band gap and the permittivities, and pydefect 0.10.1 for the correction", "known_error": "Seven anion vacancies' levels were 0.5 eV from measured ones on average."}, "notes": ["Charges from +2 to −2 were calculated, in a supercell of 56 atoms whose images lie 9.9 Å apart. There, at one mean-value k-point, away from Γ, VASP relaxed 16 defect structures with PBEsol, and then, with r²SCAN+rVV10, the best at each charge that the defect held. A relaxation stops, often at its first step in the second functional, once it is predicted to gain under 4 meV more in the first or 8 meV in the second, and that gain is counted. One that runs out of steps may have up to 50 meV left. The size correction (after Kumagai and Oba) uses a static permittivity of 6.0 to 10.3 by axis.", "The remaining notes are on the crystal's structure and ground state.", "The gap in r²SCAN+rVV10 is typically 20 to 30% too narrow, by our tests."], "caution": "Some of these results are doubtful; see the notes after them.", "structure": {"cell": {"a": 3.754, "c": 16.115}, "sites": [["Ga", "4f", "1/3", "2/3", 0.1745], ["Se", "4f", "1/3", "2/3", 0.6027]], "relaxed_in": "r²SCAN+rVV10", "starting_structure": "a measured one from the Crystallography Open Database"}, "values": {"host_band_gap_eV": 1.88, "stable_charges": [0, -1, -2], "transition_levels": [{"charges": "0/-1", "above_valence_band_eV": 1.24, "below_conduction_band_eV": 0.64}, {"charges": "-1/-2", "above_valence_band_eV": 1.62, "below_conduction_band_eV": 0.26}]}, "ground_state": {"method": "r²SCAN+rVV10", "program": "our DFT code", "energy_above_hull_meV_per_atom": 0, "magnetic_order": "none"}, "notes_on_the_results": {"notes": ["VASP then ran HSE06 on four of the defect's structures and on the perfect cell, with the atoms held. Those are the states that were stable in r²SCAN or might become so, and the hybrid hasn't tested any other charge. The valence-band top is the perfect cell's highest level, moved by r²SCAN's step from its k-point to the true top, and the gap of 1.9 eV is HSE06's by our DFT code.", "As the Fermi level rises through the gap, the defect's charge goes from 0 to −1, then −2. (0/−1) lies 1.24 eV above the valence-band top and 0.64 eV below the conduction-band bottom. (−1/−2) lies 1.62 eV above the valence-band top and 0.26 eV below the conduction-band bottom. No positive state was found to be stable in the gap (though the crossing (+1/0) lies only 0.22 eV inside the valence band).", "Counting from the valence-band top, the study from r²SCAN+rVV10's energies, in the same gap, has (0/−1) at 1.08 eV; (−1/−2) at 1.47 eV.", "At a charge of 0, its 3 nearest Ga (at first 2.46 Å away) move about 0.3 Å inwards. At a charge of −1, with one unpaired electron and 50% of the atoms' spin on three Ga, its 3 nearest Ga (at first 2.46 Å away) move by 0.3 to 0.6 Å inwards. At a charge of −2, its 3 nearest Ga (at first 2.46 Å away) move by 0.3 to 0.8 Å inwards.", "That near the conduction-band bottom, and at so high a charge, (−1/−2) may not lie in the gap at all, given the error of the correction for the cell's size."]}, "run_times": {"this_property": ["Our DFT code, r²SCAN single point, 2 runs (8 atoms): 7 s (72 k-points) and 7 s (300 k-points) on 4 vCPUs (AMD EPYC).", "Our DFT code, r²SCAN single point with band energies, 3 runs (8 atoms): from 6 s (72 k-points, bands at 8 k-points) to 11 s (72 k-points, bands at 56 k-points) on 4 vCPUs (AMD EPYC), summing to 23 s.", "Our DFT code, HSE06 single point with band energies (8 atoms, 98 k-points, bands at 3 k-points): 51 s on 16 vCPUs (AMD EPYC).", "Our DFT code, r²SCAN DFPT Γ-point phonons, permittivity and Born charges with their ground state (8 atoms, 128 k-points, 432-point k-mesh for the density and further k-points of its own for the field's response): 32 s on 16 vCPUs (AMD EPYC).", "pydefect, finite-size charge corrections, 19 runs: 2 to 3 s each on 4 vCPUs, summing to 50 s.", "Its runs, timed or not, include those on the perfect crystal, and the semilocal search for the defect's structures."]}}